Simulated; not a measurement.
{"formula": "CrFeB", "space_group": "Ima2", "property": "Bader charges", "method": {"name": "r²SCAN, with Bader's analysis of the density", "program": "our DFT code", "known_error": "In our tests on over 100 crystals, our DFT code's and VASP's mean charges of an element differed by 0.01 e in the median, and by about 0.3 e at most, in perchlorates, where our DFT code's match a calculation with all the electrons."}, "notes": ["A Bader charge is not an oxidation state: in a salt it's usually smaller, and in an alloy it also counts how the atoms share the space.", "Our own script averages the atoms' charges, and gives any maximum of the density on a bond between two like atoms of a non-metal or metalloid to those atoms.", "Electrons between the atoms, as in an electride, count as an atom's unless the density has a maximum there.", "The remaining notes are on the crystal's structure and ground state.", "r²SCAN puts the magnetic metals Cr, Fe and Co too low in energy beside many of their compounds, so one that has been made can seem unstable, most of all where that element is among its competing phases.", "r²SCAN can give a metal moments that are too large, or that the real one lacks, and can choose the wrong order."], "caution": "The crystal's structure or ground state is in some doubt; see the notes after the results.", "structure": {"cell": {"a": 4.206, "b": 5.119, "c": 5.108}, "sites": [["Cr", "4b", 0.25, 0.161, 0], ["Fe", "4b", 0.25, 0.6678, 0.1823], ["B", "4a", 0, 0, 0.3486]], "relaxed_in": "r²SCAN", "starting_structure": "a calculated one from the Open Quantum Materials Database"}, "values": {"mean_charges_e": {"Cr": 0.75, "Fe": 0.08, "B": -0.83}, "mean_basin_volumes_Å3": {"Cr": 9.1, "Fe": 10.1, "B": 8.3}}, "ground_state": {"method": "r²SCAN", "program": "our DFT code", "energy_above_hull_meV_per_atom": 114, "magnetic_order": "antiferromagnetic"}, "notes_on_the_results": {"notes": ["The remaining notes are on the crystal's structure and ground state.", "Learned potentials relaxed some other structures of this formula and put them higher, and DFT didn't calculate them, so one may still be lower."]}, "run_times": {"this_property": ["Our DFT code, r²SCAN single point with Bader charges (6 atoms, 1,536 k-points, spin-polarised): 67 s on 16 vCPUs (AMD EPYC)."]}}